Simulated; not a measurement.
{"formula": "LuCu3Fe4O12", "space_group": "Im-3", "property": "relaxed structure and formation energy", "method": {"name": "r²SCAN+U (U = 2.5 eV on Fe)", "program": "dft", "known_error": "On oxides and halides with a U in our tests, it missed measured formation enthalpies by 0.03 eV per atom and volumes by 1% on average. Its competing phases and elements may have used any of our builds. Put on one zero, their energies agreed within 0.13 meV per atom in nine of ten, but about one magnetic run in fifty ended in another state."}, "notes": ["A learned potential took the relaxation's first steps, and DFT finished it. No distortion of lower symmetry was looked for, except any that an order of spins or orbitals brings, so the crystal may be unstable against one.", "The hull is built from a list of measured and predicted phases of these elements, in the same method. Most of those were relaxed by a learned potential and then loosely by DFT, which in a few left the potential's cell as it was.", "The energies of the metals with a U, and of O₂, F₂ and Cl₂, each have a shift that is fitted to measured formation enthalpies.", "The measured crystal that matches it was made under high pressure, and may be only metastable at normal pressure.", "The formation energy is relative to hcp Lu (ferromagnetic in r²SCAN, unlike the real metal; the moments lower that metal by about 25 meV per Lu atom), fcc Cu, Fe's fitted energy and O₂'s fitted energy.", "Our list of phases has no other structure of this formula, so none was compared.", "r²SCAN binds monovalent Cu in oxides too weakly against divalent Cu and the metal, by about 0.1 eV for each Cu atom in our test against measurement. So it makes Cu₂O unstable against CuO and Cu, though the real one is stable.", "Its gap is called direct or indirect in the zone of the magnetic cell, which is twice as large as the crystal's primitive cell and folds its bands.", "In our tests on oxides, the gap in r²SCAN with a U missed measured ones by 0.5 eV on average, and was about as often too wide as too narrow.", "r²SCAN+U can choose the wrong magnetic order, or give one to a crystal that really has none."], "values": {"formation_energy_eV_per_atom": -1.586, "energy_above_hull_meV_per_atom": 43, "band_gap_eV": 0.96, "gap_is_direct": true, "least_direct_gap_eV": 0.96, "density_g_per_cm3": 6.53, "volume_Å3_per_atom": 9.93, "magnetic_order": "antiferromagnetic", "kind_of_order_is_decided_in_this_method": true, "net_moment_μB_per_formula_unit": 0.0, "dimensions_of_bonding": 3, "is_polar": false, "nearest_neighbours_Å": {"Cu–O": 1.86, "Fe–O": 1.99, "Lu–O": 2.56}, "neighbours": {"Lu": "12 O at 2.56 Å [LuO₁₂ icosahedron]", "Cu": "4 O at 1.86 Å [CuO₄ square, angles 81 to 99°]", "Fe": "6 O at 1.99 Å [FeO₆ octahedron]", "O": "1 Cu at 1.86 Å, 2 Fe at 1.99 Å and 1 Lu at 2.56 Å"}, "shortest_distances_of_other_pairs_Å": {"Lu–Fe": 3.18, "Cu–Fe": 3.18, "Lu–Cu": 3.68, "Cu–Cu": 3.68, "Fe–Fe": 3.68}, "lowest_mixture_of_other_formulas": [{"formula": "Fe2O3", "space_group": "R-3c", "share_of_atoms": 0.5, "formation_energy_eV_per_atom": -1.703, "structure_is_from": "the Materials Project"}, {"formula": "LuCu2O4", "space_group": "I4_1/a", "share_of_atoms": 0.35, "formation_energy_eV_per_atom": -1.972, "structure_is_from": "the Materials Project"}, {"formula": "Cu3O4", "space_group": "P2_1/c", "share_of_atoms": 0.117, "formation_energy_eV_per_atom": -0.753, "structure_is_by_analogy": true}, {"formula": "O2", "share_of_atoms": 0.033}], "energy_above_that_mixture_meV_per_atom": 43}, "measured": ["Measured at 300 K: a = 7.303 Å (Yamada et al., Inorganic Chemistry, 2013; COD 4336934). That crystal was made under high pressure. The relaxed volume is 2.0% larger. In the measured cell, the relaxed fractional coordinates put every atom within 0.10 Å of its measured place. One Cu atom's 4 nearest O in the measured crystal lie at a mean of 1.94 Å, and in the relaxed one the same atoms lie at a mean of 1.86 Å. Either the calculation or the measurement may be at fault, since published coordinates are often much less sure than the cell.", "Measured: volume 9.74 Å³/atom (300 K, diffraction)."], "structure": {"cell": {"a": 7.351}, "sites": [["Lu", "2a", 0, 0, 0], ["Cu", "6b", 0, 0.5, 0.5], ["Fe", "8c", 0.25, 0.25, 0.25], ["O", "24g", 0, 0.1642, 0.3074]], "relaxed_in": "r²SCAN+U (U = 2.5 eV on Fe)", "before_relaxation": {"source": "a measured one from the Crystallography Open Database", "space_group": "Im-3", "cell": {"a": 7.303}, "sites": [["Lu", "2a", 0, 0, 0], ["Cu", "6b", 0, 0.5, 0.5], ["Fe", "8c", 0.25, 0.25, 0.25], ["O", "24g", 0, 0.1747, 0.3]]}}, "notes_on_the_results": {"notes": ["Through its 12 O, Lu shares faces with 8 Fe, and edges with 6 Cu. Through its 4 O, Cu shares edges with 2 Lu, and corners with 8 Fe. Through its 6 O, Fe shares faces with 2 Lu, and corners with 6 Cu and 6 Fe (Fe–O–Fe 135°).", "Occupations of the d shells' natural orbitals, out of 1 for each spin, with U = 2.5 eV on Fe: Fe, majority 1.00, 0.99 × 2, 0.98 × 2 and minority 0.28 × 2, 0.11, 0.09 × 2."]}, "run_times": {"relaxation_and_ground_state": ["r²SCAN+U single point, 6 runs (20 atoms): from 12 s (6×6×6 k-mesh, light settings) to 21 s (6×6×6 k-mesh, spin-polarised, light settings) on 4 vCPUs (AMD EPYC), summing to 93 s.", "r²SCAN+U single point, 8 runs (spin-polarised): from 14 s (20 atoms, 6×6×6 k-mesh, light settings) to 94 s (40 atoms, 108 k-points, light settings) on 16 vCPUs (AMD EPYC), summing to 5.0 min.", "r²SCAN+U search for the lowest filling of the orbitals (20 atoms, 3×3×3 k-mesh, spin-polarised, light settings): 42 s on 4 vCPUs (AMD EPYC).", "r²SCAN+U relaxation, 2 runs (spin-polarised): 14 s (20 atoms, 6×6×6 k-mesh, 4 steps) and 35 s (40 atoms, 54 k-points, 5 steps) on 16 vCPUs (AMD EPYC).", "r²SCAN+U single point with band energies, 2 runs (40 atoms, 5×5×5 k-mesh, spin-polarised): 18 s (bands at 6 k-points) and 27 s (bands at 17 k-points) on 16 vCPUs (AMD EPYC).", "Together these used 1.9 vCPU-hours."]}}